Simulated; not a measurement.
{"formula": "Cu2InF8", "space_group": "C2/m", "property": "plasma frequency and Fermi velocity", "method": {"name": "r²SCAN", "program": "The DFT code and BoltzTraP2 26.3.1", "known_error": "In our tests on 28 metals, its plasma frequencies missed the measured ones by 13% in the median and were mostly too high, most of all in the magnets Fe and FeSn, at 1.7 and 2.6 times the measured."}, "notes": ["BoltzTraP2 interpolated the bands from 1058 irreducible k-points. The sums over the Fermi surface are at 300 K, without spin–orbit coupling. The plasma frequency is Drude's, unscreened. All electrons are taken to have one mean free path λ, which isn't calculated. Correlations that make electrons heavier are left out.", "These are the figures of the magnetic order that is given, and can change much with that order.", "The remaining notes are on the crystal's structure and ground state.", "Without a U, r²SCAN can turn an insulating oxide or halide with moments into a metal.", "r²SCAN can give a metal moments that are too large, or that the real one lacks, and can choose the wrong order."], "caution": "Some of these results are doubtful; see the notes after them.", "structure": {"cell": {"a": 9.262, "b": 6.766, "c": 4.258, "beta": 90.99}, "sites": [["Cu", "4i", 0.3833, 0, 0.7499], ["In", "2a", 0, 0, 0], ["F", "4i", 0.1825, 0, 0.7293], ["F", "4i", 0.4093, 0, 0.2489], ["F", "8j", 0.1092, 0.2234, 0.2459]], "relaxed_in": "r²SCAN", "starting_structure": "a calculated one from the Alexandria database"}, "values": {"plasma_frequency_eV": 1.82, "rms_fermi_velocity_1e5_m_per_s": 4.1, "resistivity_times_mean_free_path_1e-16_ohm_m2": 60.6, "lowest_plasma_frequency_eV": 0.06, "highest_plasma_frequency_eV": 3.16, "resistivity_times_mean_free_path_along_best_axis_1e-16_ohm_m2": 20.2, "resistivity_times_mean_free_path_along_worst_axis_1e-16_ohm_m2": null}, "ground_state": {"method": "r²SCAN", "program": "dft", "energy_above_hull_meV_per_atom": 41, "magnetic_order": "antiferromagnetic"}, "notes_on_the_results": {"notes": ["The plasma frequency is 3.16 eV along c, 0.09 along a and 0.06 along b, with a root mean square of 1.82. On their own k-mesh, these sums have 0.092 states per eV and atom at the Fermi level.", "The resistivity times λ is 20.2 × 10⁻¹⁶ Ω m² along c, 29000 along a and 54000 along b, with a harmonic mean of 60.6. A product of over 999 isn't given as a value, since it is only rough, and the k-mesh's noise can make it far too low.", "A plasma frequency under 0.2 eV may be mostly the k-mesh's noise.", "Its free electrons move almost only along one direction. Such a metal often opens a gap by a Peierls distortion, which needs a larger cell or less symmetry than the relaxation allows.", "The remaining notes are on the crystal's structure and ground state.", "The ground state's Fermi level lies about 0.6 eV below a gap of about 0.6 eV, with 2 holes between them for every 22 atoms."]}, "run_times": {"this_property": ["r²SCAN single point with band energies, 8 runs (22 atoms, 360 k-points, spin-polarised): from 58 s (bands at 146 k-points) to 89 s (bands at 353 k-points) on 16 vCPUs (AMD EPYC), summing to 10 min.", "BoltzTraP2, band interpolation and Boltzmann transport, 3 runs (22 atoms, 4 bands): from 2 s (146 irreducible k-points) to 5 s (1,058 irreducible k-points) on 4 vCPUs (Intel Xeon), summing to 10 s.", "Together these used 2.8 vCPU-hours."]}}